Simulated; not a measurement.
{"formula": "YVSeS3", "space_group": "P-1", "property": "orbital make-up of the electronic states", "method": {"name": "r²SCAN+rVV10, with Löwdin's projections of the states", "program": "our DFT code", "known_error": "In our tests on 61 crystals, our DFT code and VASP agreed within 0.05 eV on a centre and 1 point on a share nine times in ten, but another choice of orbitals often changes a share by 10 to 60% of itself, and typically moves a centre by 0.1 eV, or by 0.3 for an early metal's d and 0.7 for a metal's p."}, "notes": ["Our DFT code projects the states on free atoms' orbitals, made orthogonal by Löwdin's method, and our own script averages over energy, so counts and shares are approximate.", "A shell's centre is the mean energy of the middle 80% of its filled states, over all its element's atoms, and its marks are the means around their 10% and 90% points. Its count includes its share of the bonds, so a formally empty shell has one too.", "Energies are from the valence-band top, and states are counted down to −17 eV. A shell may have gaps between its marks, so its centre is a mean and needn't be a level. Weight in a distant band can pull a mark far out, and the centre too.", "The shares of the highest filled and the lowest empty state are means over any states that are degenerate with them. Those within 0.3 eV can differ, since a flatter band nearby can outweigh that state.", "The rest of the states lies in shells that aren't named, such as most elements' outer s, or in no orbital, as between the atoms. Most metals' empty p shells aren't projected on, so their neighbours' counts and shares take in part of that weight.", "The d shell of Y is wide enough to take in part of the neighbours' states, so its weight in the filled states can be too high.", "These states are calculated without spin–orbit coupling, which would split Se 4p.", "The remaining notes are on the crystal's structure and ground state.", "The gap in r²SCAN+rVV10 is typically 20 to 30% too narrow, by our tests."], "values": {"filled_shells": {"Y 4d": {"electrons_per_atom": 1.8, "centre_eV": null, "lower_mark_eV": null, "upper_mark_eV": -1.0}, "V 3d": {"electrons_per_atom": 3.7, "centre_eV": -2.57, "lower_mark_eV": null, "upper_mark_eV": -1.4}, "Se 4p": {"electrons_per_atom": 4.4, "centre_eV": -1.61, "lower_mark_eV": -3.1, "upper_mark_eV": -0.4}, "S 3p": {"electrons_per_atom": 4.5, "centre_eV": -2.46, "lower_mark_eV": -3.8, "upper_mark_eV": -0.9}}, "shares_within_0.3_eV_of_the_valence_band_top_percent": {"Se 4p": 52, "S 3p": 31, "V 3d": 10, "Y 4d": 5, "the rest": 2}, "shares_within_0.3_eV_of_the_conduction_band_bottom_percent": {"V 3d": 70, "S 3p": 12, "Y 4d": 7, "Se 4p": 5, "the rest": 6}, "shares_of_the_highest_filled_state_percent": {"Se 4p": 52, "S 3p": 32, "V 3d": 8, "Y 4d": 5, "the rest": 2}, "shares_of_the_lowest_empty_state_percent": {"V 3d": 74, "S 3p": 11, "Y 4d": 5, "Se 4p": 3, "the rest": 7}}, "structure": {"cell": {"a": 6.538, "b": 6.71, "c": 6.998, "alpha": 86.5, "beta": 91.49, "gamma": 80.67}, "sites": [["Y", "2i", 0.2044, 0.2006, 0.0601], ["V", "2i", 0.2901, 0.7622, 0.8039], ["Se", "2i", 0.4466, 0.2572, 0.3941], ["S", "2i", 0.0664, 0.0321, 0.7396], ["S", "2i", 0.1043, 0.5243, 0.7812], ["S", "2i", 0.4058, 0.7822, 0.0906]], "relaxed_in": "r²SCAN+rVV10", "starting_structure": "a calculated one from the Open Quantum Materials Database"}, "ground_state": {"method": "r²SCAN+rVV10", "program": "our DFT code", "energy_above_hull_meV_per_atom": 132, "magnetic_order": "none"}, "notes_on_the_results": {"notes": ["Part of Y 4d lies far down, among the s bands, which pull its lower mark down to −12.0 eV, and can pull its centre too, which comes out at −3.51 eV, so neither is given as a value.", "Part of V 3d lies far down, among the s bands, which pull its lower mark down to −5.7 eV, so that isn't given as a value."]}, "run_times": {"this_property": ["Our DFT code, r²SCAN+rVV10 single point with density of states (12 atoms, 4×4×4 k-mesh, 648-point k-mesh for the density of states): 42 s on 16 vCPUs (AMD EPYC)."]}}